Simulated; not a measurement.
{"formula": "Y3AuN", "space_group": "Cmcm", "property": "electric field gradients and quadrupole couplings", "method": {"name": "r²SCAN", "program": "dft", "known_error": "These runs use the DFT code's usual PAW data, as the ground state did."}, "notes": ["The gradients are for atoms at rest. Vzz is the tensor's principal value of largest size. A coupling is the size of eQVzz/h, for the isotope's tabulated quadrupole moment Q (Stone, IAEA, INDC(NDS)-0833, 2021). A site's number counts its element's sites in the structure's order.", "Spin–orbit coupling is left out, which can move the gradients at and beside Au. In our tests it moved some heavy elements' by next to nothing, and Bi's in Bi₂Se₃ by over half.", "The gradients are those of the magnetic state, whose order, uneven filling of the orbitals or slight distortion can give a site a gradient or an asymmetry that the structure's symmetry forbids. Where it makes a site's atoms differ, the largest is given. An NQR line leaves out the hyperfine field of that order, which would split it.", "The remaining notes are on the crystal's structure and ground state.", "r²SCAN can give a metal moments that are too large, or that the real one lacks, and can choose the wrong order."], "caution": "Some of these results are doubtful; see the notes after them.", "structure": {"cell": {"a": 3.586, "b": 12.611, "c": 9.512}, "sites": [["Y", "4c", 0, 0.0581, 0.25], ["Y", "8f", 0, 0.3752, 0.0581], ["Au", "4c", 0, 0.7484, 0.25], ["N", "4a", 0, 0, 0]], "relaxed_in": "r²SCAN", "starting_structure": "a calculated one from the Alexandria database"}, "values": {"sites": {"Y1": {"Vzz_1e21_V_per_m2": -7.62, "asymmetry": 0.13}, "Y2": {"Vzz_1e21_V_per_m2": 6.78, "asymmetry": 0.23}, "Au": {"Vzz_1e21_V_per_m2": 32.1, "asymmetry": 0.12, "Vzz_axis": "along a", "isotope": "197Au", "quadrupole_coupling_size_MHz": 425, "highest_NQR_line_MHz": 213}, "N": {"Vzz_1e21_V_per_m2": -0.59, "asymmetry": 0.45, "isotope": "14N", "quadrupole_coupling_size_MHz": 0.29, "highest_NQR_line_MHz": 0.25}}}, "ground_state": {"method": "r²SCAN", "program": "dft", "energy_above_hull_meV_per_atom": 64, "magnetic_order": "ferromagnetic", "kind_of_order_is_decided_in_this_method": false}, "notes_on_the_results": {"notes": ["The gradient at Au is less sure than the known error says. Those of linear gold(I) were 11 to 38% too small, and those of square-planar gold(III) up to 1.9 mm/s off, most of all where the measured one is near zero.", "At Y1, Y2 and N, a coarser mesh of k-points may change the gradient by up to a quarter, or by 0.04 × 10²¹ V/m² where it is small."]}, "run_times": {"this_property": ["r²SCAN single point with electric field gradients (10 atoms, 1,920 k-points, spin-polarised): 69 s on 16 vCPUs (Intel Xeon).", "r²SCAN single point with electric field gradients on a coarser k-mesh as a check (10 atoms, 864 k-points, spin-polarised): 1.7 min on 16 vCPUs (Intel Xeon).", "Together these used 46 vCPU-minutes."]}}